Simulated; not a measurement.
{"series": "The coherent twin boundary on (1 1 1) in zinc-blende InP, by biaxial strain", "what_changes": "the biaxial strain", "about": "These values are gathered from the members' own records, and the series may have further members that aren't given here. A pair of members is compared in the methods that have both. The methods disagree on it if two put it in opposite orders, each by more than any stated margin, and it's otherwise too close to tell if one is within that margin. Signs are counted likewise. A percentage is null where the mean size is within the margin. Agreement between methods doesn't show that they're right.", "quantities": [{"quantity": "the fault's energy, in mJ/m²", "methods_and_checks": [{"for": ["−2% of biaxial strain", "+2% of biaxial strain"], "about": "r²SCAN relaxed a member in the DFT code, with plane waves and PAW, and any other functional is a single point on that structure, scaled to its own volume but for HSE06 and TASK. The strain lies in the fault's plane, and the crystal is free along the normal. Against measured intrinsic, I2 and single Shockley faults in 20 semiconductors, the median error was 10% (6 mJ/m²) in r²SCAN, 11% in HSE06, 18% in PBEsol and 29% in LDA. r²SCAN missed by a factor of 1.7 to 4.6 in ZnO, where it was low, and in GaN, InN, BeO, ZnS and ZnSe, where it was high. Other stackings' energies weren't checked. The effect of strain or of carriers hasn't been checked against measurements."}, {"for": ["none"], "about": "r²SCAN relaxed a member in the DFT code, with plane waves and PAW, and any other functional is a single point on that structure, scaled to its own volume but for HSE06 and TASK. Against measured intrinsic, I2 and single Shockley faults in 20 semiconductors, the median error was 10% (6 mJ/m²) in r²SCAN, 11% in HSE06, 18% in PBEsol and 29% in LDA. r²SCAN missed by a factor of 1.7 to 4.6 in ZnO, where it was low, and in GaN, InN, BeO, ZnS and ZnSe, where it was high. Other stackings' energies weren't checked."}], "members": [{"member": "−2% of biaxial strain", "r2SCAN": 5.7, "HSE06": 4.9, "PBEsol": 5.2, "LDA": 5.8}, {"member": "none", "r2SCAN": 9.4, "HSE06": 8.0, "PBEsol": 9.1, "LDA": 10.4}, {"member": "+2% of biaxial strain", "r2SCAN": 13.1, "HSE06": 11.0, "PBEsol": 12.8, "LDA": 15.0}], "agreement": {"margin": 2.0, "all methods": {"on_each_member's_sign": {"agree": 3, "disagree": 0}, "on_each_pair's_order": {"agree": 3, "disagree": 0}}, "HSE06 against r2SCAN": {"on_each_member's_sign": {"agree": 3, "disagree": 0}, "on_each_pair's_order": {"agree": 3, "disagree": 0}, "mean_difference": -1.43, "mean_absolute_difference_as_percent_of_the_mean_size": 15.2, "mean_absolute_difference_in_changes_between_members_as_percent_of_their_mean_size": 17.6}, "PBEsol against r2SCAN": {"on_each_member's_sign": {"agree": 3, "disagree": 0}, "on_each_pair's_order": {"agree": 3, "disagree": 0}, "mean_difference": -0.367, "mean_absolute_difference_as_percent_of_the_mean_size": 3.9, "mean_absolute_difference_in_changes_between_members_as_percent_of_their_mean_size": 2.7}, "LDA against r2SCAN": {"on_each_member's_sign": {"agree": 3, "disagree": 0}, "on_each_pair's_order": {"agree": 3, "disagree": 0}, "mean_difference": 1.0, "mean_absolute_difference_as_percent_of_the_mean_size": 10.6, "mean_absolute_difference_in_changes_between_members_as_percent_of_their_mean_size": 24.3}}}, {"quantity": "the narrowing of the gap in the repeated cell, in eV", "methods_and_checks": [{"for": ["−2% of biaxial strain", "+2% of biaxial strain"], "about": "Repeating the fault confines an edge that it doesn't bind, which lessens a narrowing or makes it negative. A lone fault has no such part. r²SCAN relaxed a member in the DFT code, with plane waves and PAW, and any other functional is a single point on that structure, scaled to its own volume but for HSE06 and TASK. Against 12 measured falls of an exciton's energy at stacking faults, HSE06's narrowing had a median error of 23% (0.03 eV). It was within 15% for six of seven faults in 4H-SiC and 78% too large for the (4,1) fault, and 31 to 52% too small in GaN, ZnO and GaAs. Other boundaries' levels weren't checked. Cells half as long again moved five narrowings by 0.02 eV (14%) on average, and more than doubled 3C-SiC's, which is polar. The effect of strain or of carriers hasn't been checked against measurements."}, {"for": ["none"], "about": "Repeating the fault confines an edge that it doesn't bind, which lessens a narrowing or makes it negative. A lone fault has no such part. r²SCAN relaxed a member in the DFT code, with plane waves and PAW, and any other functional is a single point on that structure, scaled to its own volume but for HSE06 and TASK. Against 12 measured falls of an exciton's energy at stacking faults, HSE06's narrowing had a median error of 23% (0.03 eV). It was within 15% for six of seven faults in 4H-SiC and 78% too large for the (4,1) fault, and 31 to 52% too small in GaN, ZnO and GaAs. Other boundaries' levels weren't checked. Cells half as long again moved five narrowings by 0.02 eV (14%) on average, and more than doubled 3C-SiC's, which is polar."}], "members": [{"member": "−2% of biaxial strain", "HSE06": -0.003, "r2SCAN": -0.003, "TASK": -0.004}, {"member": "none", "HSE06": -0.006, "r2SCAN": -0.005, "TASK": -0.006}, {"member": "+2% of biaxial strain", "HSE06": -0.017, "r2SCAN": -0.016, "TASK": -0.018}], "agreement": {"margin": 0.01, "all methods": {"on_each_member's_sign": {"agree": 1, "disagree": 0, "too_close_to_tell": 2}, "on_each_pair's_order": {"agree": 2, "disagree": 0, "too_close_to_tell": 1}}, "r2SCAN against HSE06": {"on_each_member's_sign": {"agree": 1, "disagree": 0, "too_close_to_tell": 2}, "on_each_pair's_order": {"agree": 2, "disagree": 0, "too_close_to_tell": 1}, "mean_difference": 0.000667, "mean_absolute_difference_as_percent_of_the_mean_size": null, "mean_absolute_difference_in_changes_between_members_as_percent_of_their_mean_size": null}, "TASK against HSE06": {"on_each_member's_sign": {"agree": 1, "disagree": 0, "too_close_to_tell": 2}, "on_each_pair's_order": {"agree": 2, "disagree": 0, "too_close_to_tell": 1}, "mean_difference": -0.000667, "mean_absolute_difference_as_percent_of_the_mean_size": null, "mean_absolute_difference_in_changes_between_members_as_percent_of_their_mean_size": null}}}]}